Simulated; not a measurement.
{"formula": "In2BP3O12", "space_group": "P6_3/m", "property": "relaxed structure and ground state", "method": {"name": "vdW-DF-cx", "program": "VASP 6.6.1", "in_general": "The crystal is relaxed with density functional theory in VASP, a plane-wave PAW code, using vdW-DF-cx, a nonlocal van der Waals functional, with spin. DFT starts from a learned potential's guess (PET-MAD or PET-OMat) where that lies near the starting structure, and from the starting structure too where the guess goes far. A few collinear magnetic orders are tried wherever a moment survives, and the relaxation keeps the starting symmetry unless such an order lowers it. All this is at 0 K, for perfectly ordered crystals, without zero-point energy, spin–orbit coupling or a Hubbard U. VASP gives the energies, forces and stresses, and our own optimiser moves the atoms and the cell, with the stress corrected for the finite cutoff."}, "structure": {"cell": {"a": 8.182, "c": 7.814}, "sites": [["In", "4f", "1/3", "2/3", 0.0445], ["B", "2a", 0, 0, 0.25], ["P", "6h", 0.3502, 0.0426, 0.25], ["O", "6h", 0.067, 0.1908, 0.25], ["O", "6h", 0.1209, 0.5168, 0.25], ["O", "12i", 0.1559, 0.7403, 0.5852]], "relaxed_in": "vdW-DF-cx", "starting_structure": "a measured one from the Crystallography Open Database", "before_relaxation": {"space_group": "P6_3/m", "cell": {"a": 8.17, "c": 7.737}, "sites": [["In", "4f", "1/3", "2/3", 0.0442], ["B", "2a", 0, 0, 0.25], ["P", "6h", 0.3506, 0.0417, 0.25], ["O", "6h", 0.0611, 0.188, 0.25], ["O", "6h", 0.1251, 0.5137, 0.25], ["O", "12i", 0.1539, 0.7338, 0.5866]]}}, "values": {"volume_Å3_per_atom": 12.58, "density_g_per_cm3": 3.85, "formation_energy_eV_per_atom": -2.158, "band_gap_eV": 4.09, "least_direct_gap_eV": 4.09, "magnetic_order": "none"}, "measured": ["Measured at an unlisted temperature: a = 8.170 Å and c = 7.737 Å (Zhang et al., Journal of Solid State Chemistry, 2010; COD 1563587). The relaxed volume is 1.3% larger. In the measured cell, the relaxed fractional coordinates put every atom within 0.06 Å of its measured place."], "notes_on_the_results": {"notes": ["Relaxed In₂BP₃O₁₂: space group P6_3/m, 36 atoms in the primitive cell, 12.58 Å³ per atom, 3.85 g/cm³", "Neighbours: In has 6 O (3 at 2.09 and 3 at 2.23 Å) [InO₆ octahedron, angles 74 to 98°]. B has 3 O at 1.37 Å. P has 4 O (2 at 1.52, 1 at 1.56 and 1 at 1.60 Å). O1 has 1 B at 1.37 Å and 1 P at 1.60 Å (B–O–P 131°). O2 has 1 P at 1.56 Å and 2 In at 2.23 Å. O3 has 1 P at 1.52 Å and 1 In at 2.09 Å (P–O–In 139°). The shortest In–In distance is 3.21 Å.", "Formation energy: −2.158 eV per atom, from tetragonal In (space group I4/mmm), α-rhombohedral B (space group R-3m), black P (space group Cmce; measured enthalpies usually start from red P or else from white P, which lies higher) and O₂ molecules.", "Magnetism: no moments survive from a start with parallel spins.", "Band gap (vdW-DF-cx): 4.09 eV, direct, at Γ."]}, "run_times": {"this_calculation": ["The learned potential PET-MAD, first guess at the structure, which DFT may not use (36 atoms): 11 s on 4 vCPUs (AMD EPYC).", "VASP, vdW-DF-cx single point, 2 runs (36 atoms): 3.8 min (3×3×3 k-mesh, spin-polarised, light settings) and 4.5 min (4×4×4 k-mesh) on 32 vCPUs (AMD EPYC).", "The learned potential PET-OMat, finite-difference Hessian to precondition DFT's relaxation (36 atoms): 15 s on 4 vCPUs (AMD EPYC).", "VASP, vdW-DF-cx relaxation (36 atoms, 3×3×3 k-mesh, 3 steps): 5.6 min on 32 vCPUs (AMD EPYC).", "VASP, vdW-DF-cx single point with band energies (36 atoms, 3×3×3 k-mesh, bands at 51 k-points): 12 min on 32 vCPUs (AMD EPYC).", "Together these used 14 vCPU-hours."]}}